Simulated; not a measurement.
{"formula": "Na2BeSnF6", "space_group": "P1", "property": "relaxed structure and formation energy", "method": {"name": "r²SCAN", "program": "dft", "known_error": "On oxides and halides in our tests, it missed measured formation enthalpies by 0.07 eV per atom and volumes by 1% on average. Its competing phases and elements may have used any of our builds. Put on one zero, their energies agreed within 0.13 meV per atom in nine of ten, but about one magnetic run in fifty ended in another state."}, "notes": ["A learned potential took the relaxation's first steps, and DFT finished it. No distortion of lower symmetry was looked for, except any that an order of spins or orbitals brings, so the crystal may be unstable against one.", "The values with spin–orbit coupling rest on a further run, with no atom moved. All the others leave it out.", "The hull is built from a list of measured and predicted phases of these elements, in the same method. Most of those were relaxed by a learned potential and then loosely by DFT, which in a few left the potential's cell as it was.", "A label such as Na1 counts that element's sites, in the structure's order.", "The formation energy is relative to bcc Na, hcp Be, grey Sn and F₂ molecules.", "Our list of phases has no other structure of this formula, so none was compared.", "The gap of a halide in r²SCAN is typically 25 to 35% too narrow, by our tests."], "values": {"formation_energy_eV_per_atom": -2.955, "energy_above_hull_meV_per_atom": 49, "cohesive_energy_eV_per_atom": 4.4, "band_gap_eV": 4.88, "gap_is_direct": false, "least_direct_gap_eV": 5.29, "density_g_per_cm3": 3.44, "volume_Å3_per_atom": 13.89, "magnetic_order": "none", "formation_energy_with_spin_orbit_eV_per_atom": -2.952, "band_gap_with_spin_orbit_eV": 4.85, "least_direct_gap_with_spin_orbit_eV": 5.25, "dimensions_of_bonding": 3, "is_polar": true, "nearest_neighbours_Å": {"Be–F": 1.53, "Sn–F": 2.06, "Na–F": 2.25}, "neighbours": {"Na1": "6 F (4 at 2.25 to 2.34 and 2 at 2.63 to 2.71 Å) [1 more F at 2.88 Å]", "Na2": "6 F at 2.29 to 2.41 Å [NaF₆ octahedron, angles 74 to 109°]", "Be": "4 F (1 at 1.53, 2 at 1.56 and 1 at 1.58 Å) [BeF₄ tetrahedron, angles 106 to 115°]", "Sn": "5 F (2 at 2.06 to 2.07, 2 at 2.35 to 2.40 and 1 at 2.83 Å, the nearest two 89° apart) [1 more F at 3.10 Å]", "F1": "1 Be at 1.56 Å and 2 Na at 2.25 and 2.35 Å", "F2": "1 Be at 1.56 Å, 1 Sn at 2.40 Å and 2 Na at 2.41 and 2.63 Å", "F3 and F6": "1 Sn at 2.06 to 2.07 Å and 2 Na at 2.28 to 2.31 Å", "F4": "1 Be at 1.58 Å, 2 Na at 2.33 and 2.71 Å and 1 Sn at 2.35 Å", "F5": "1 Be at 1.53 Å, 2 Na at 2.29 and 2.34 Å and 1 Sn at 2.83 Å"}, "shortest_distances_of_other_pairs_Å": {"Na–Be": 2.78, "Be–Sn": 3.41, "Na–Sn": 3.42, "Na–Na": 3.47}, "lowest_mixture_of_other_formulas": [{"formula": "NaSn2F5", "space_group": "P4_2/nbc", "share_of_atoms": 0.4, "formation_energy_eV_per_atom": -2.584, "structure_is_from": "the Materials Project"}, {"formula": "Na2BeF4", "space_group": "Pnma", "share_of_atoms": 0.35, "formation_energy_eV_per_atom": -3.252, "structure_is_from": "the Materials Project"}, {"formula": "NaBeF3", "space_group": "C2/c", "share_of_atoms": 0.25, "formation_energy_eV_per_atom": -3.33, "structure_is_by_analogy": true}], "energy_above_that_mixture_meV_per_atom": 49}, "structure": {"cell": {"a": 5.002, "b": 5.952, "c": 5.976, "alpha": 111.74, "beta": 112.7, "gamma": 102.18}, "sites": [["Na", "1a", 0, 0, 0], ["Na", "1a", 0.1722, 0.6499, 0.4528], ["Be", "1a", 0.6286, 0.9771, 0.2439], ["Sn", "1a", 0.4973, 0.3481, 0.8115], ["F", "1a", 0.379, 0.8885, 0.9385], ["F", "1a", 0.4547, 1.0014, 0.4131], ["F", "1a", 0.6195, 0.584, 0.6573], ["F", "1a", 0.765, 0.7591, 0.2305], ["F", "1a", 0.9118, 0.232, 0.3588], ["F", "1a", 0.9569, 0.3721, 0.981]], "relaxed_in": "r²SCAN", "before_relaxation": {"source": "a calculated one from the Alexandria database", "space_group": "P1", "cell": {"a": 5.041, "b": 5.954, "c": 6.028, "alpha": 109.54, "beta": 111.57, "gamma": 103.68}, "sites": [["Na", "1a", 0, 0, 0], ["Na", "1a", 0.1617, 0.6445, 0.4431], ["Be", "1a", 0.625, 0.9739, 0.2391], ["Sn", "1a", 0.4992, 0.3448, 0.8016], ["F", "1a", 0.3938, 0.9129, 0.9447], ["F", "1a", 0.4441, 0.9942, 0.4028], ["F", "1a", 0.6277, 0.5995, 0.6517], ["F", "1a", 0.7436, 0.7458, 0.2147], ["F", "1a", 0.9211, 0.2257, 0.3639], ["F", "1a", 0.9628, 0.3714, 0.974]]}}, "notes_on_the_results": {"notes": ["Through its 6 F, Na1 shares edges with 2 Na, 2 Be and 2 Sn, and corners with 2 Na (Na–F–Na 104 to 107°) and 1 Sn. Through its 6 F, Na2 shares edges with 2 Na and 2 Sn, and corners with 2 Na (Na–F–Na 104 to 107°), 4 Be and 1 Sn. Through its 4 F, Be shares edges with 2 Na, and corners with 4 Na and 3 Sn. Through its 5 F, Sn shares edges with 4 Na, and corners with 2 Na and 3 Be.", "No moments survive from a start with parallel spins.", "The band gap is indirect, from the zone-boundary point k = (0.5, 0.5, −0.5) to the zone-boundary point k = (0, 0.5, 0). The least direct gap lies at the zone-boundary point k = (0.5, −0.5, 0). Here k is in the reciprocal axes of the conventional cell."]}, "run_times": {"relaxation_and_ground_state": ["The learned potential PET-MAD, first guess at the structure, which DFT may not use (10 atoms): 9 s on 4 vCPUs (AMD EPYC).", "r²SCAN single point, 2 runs (10 atoms): 5 s (48 k-points) and 21 s (80 k-points, spin-polarised) on 4 vCPUs.", "r²SCAN single point (10 atoms, 336 k-points): 9 s on 16 vCPUs (Intel Xeon).", "r²SCAN relaxation (10 atoms, 80 k-points, 5 steps): 9 s on 16 vCPUs (Intel Xeon).", "r²SCAN single point with band energies (10 atoms, 80 k-points, bands at 247 k-points): 14 s on 16 vCPUs (Intel Xeon).", "r²SCAN single point with band energies (10 atoms, 80 k-points, bands at 66 k-points): 22 s on 4 vCPUs (Intel Xeon).", "r²SCAN+SOC single point with band energies (10 atoms, 48 k-points, bands at 12 k-points): 7 s on 16 vCPUs (Intel Xeon).", "Together these used 14 vCPU-minutes."]}}